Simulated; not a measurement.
{"formula": "Sb2Te2S", "space_group": "R-3m", "property": "self-trapping of a carrier as a small polaron", "of": {"carrier": "hole"}, "method": {"name": "r²SCAN+rVV10 supercell at one k-point, searched from several distortions in PBEsol, with the carrier's self-interaction avoided by taking its energy from an orbital of the distorted, neutral cell and its forces from a run with a twentieth of it", "program": "VASP 6.6.1, with our DFT code for the permittivities", "known_error": "In 34 cases in oxides and halides, of which only three were free holes, it agreed with measurement on whether a carrier traps itself."}, "notes": ["A starting distortion around a single atom was calculated for Te, Sb and S.", "The values leave out spin–orbit coupling.", "The remaining notes are on the crystal's structure and ground state.", "Without spin–orbit coupling, a narrow gap in r²SCAN+rVV10 of a compound of Sb, Te, Hg or Tl can be too wide as well as too narrow.", "With spin–orbit coupling a gap in r²SCAN+rVV10 is usually too narrow, so it needn't be nearer the real one than the gap without."], "values": {"trapping_energy_eV": 0.0}, "structure": {"cell": {"a": 4.156, "c": 30.055}, "sites": [["Sb", "6c", 0, 0, 0.3887], ["Te", "6c", 0, 0, 0.2199], ["S", "3a", 0, 0, 0]], "relaxed_in": "r²SCAN+rVV10", "starting_structure": "a calculated one from the Alexandria database"}, "ground_state": {"method": "r²SCAN+rVV10", "program": "our DFT code", "energy_above_hull_meV_per_atom": 2, "magnetic_order": "none"}, "notes_on_the_results": {"notes": ["The supercell has 50 atoms, and its images lie 11.0 Å apart. In that cell, at one mean-value k-point, away from Γ, VASP relaxed five starting distortions with PBEsol, in which none bound the hole, and then the likeliest of them with r²SCAN+rVV10. In r²SCAN+rVV10, at that k-point, the undistorted cell's highest filled orbital is 52% on Te, 32% on Sb and 16% on S, counting only what lies within spheres about the atoms.", "No self-trapped hole was found. From the likeliest starting structure it spread too far to count as localised in both functionals, even when the forces that it exerts on the atoms were artificially increased. So the trapping energy is given as 0. A large polaron, wider than the cell, isn't ruled out."]}, "run_times": {"this_property": ["Our DFT code, r²SCAN single point, 2 runs (5 atoms): 6 s (100 k-points) and 8 s (338 k-points) on 4 vCPUs (AMD EPYC).", "Our DFT code, r²SCAN single point with band energies, 3 runs (5 atoms, 169 k-points): from 6 s (bands at 3 k-points) to 7 s (bands at 88 k-points) on 4 vCPUs (AMD EPYC), summing to 19 s.", "Our DFT code, r²SCAN DFPT permittivity and Born charges with their ground state (5 atoms, 64 k-points): 3.6 min on 4 vCPUs (AMD EPYC).", "Our DFT code, r²SCAN DFPT Γ-point phonons with their ground state (5 atoms, 64 k-points): 7.0 min on 4 vCPUs (AMD EPYC)."]}}